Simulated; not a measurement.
{"formula": "Ag2CdSnSe3S", "space_group": "Cm", "property": "point defect", "of": {"defect": "N on S's site"}, "method": {"name": "DD-RSH-CAM supercell at one k-point, with the atoms held where r²SCAN+rVV10 left them after a search in PBEsol, and corrected for its size", "program": "VASP 6.6.1, with our DFT code for the band gap and the permittivities, and pydefect 0.10.1 for the correction", "known_error": "Four deep acceptors' levels were 0.4 to 1.2 eV deeper than measured."}, "notes": ["Those differ slightly, which adds to the error of any difference between the runs, and can by itself fail a check.", "Charges from +1 to −1 were calculated, in a supercell of 48 atoms whose images lie 11.2 Å apart. There, at one mean-value k-point, away from Γ, VASP relaxed eight defect structures with PBEsol, and then, with r²SCAN+rVV10, the best at each charge that the defect held. A relaxation stops, often at its first step in the second functional, once it is predicted to gain under 4 meV more in the first or 8 meV in the second, and that gain is counted. One that runs out of steps may have up to 50 meV left. The size correction (after Kumagai and Oba) uses a static permittivity of 9.9 to 11.5 by axis, from our DFT code's perturbation theory with r²SCAN. That functional gives this crystal a direct gap of only 0.28 eV, so the permittivity is a rough one, from a coarse k-mesh that avoids the points of high symmetry.", "Only the nearest neighbours are listed, so longer bonds may be left out.", "The remaining notes are on the crystal's structure and ground state.", "r²SCAN+rVV10 puts Cu's and Ag's filled d levels too high, so such a compound's gap is typically 0.6 to 1.1 eV too narrow, and can close."], "caution": "Some of these results are doubtful; see the notes after them.", "values": {"host_band_gap_eV": 1.11}, "structure": {"cell": {"a": 8.29, "b": 8.4, "c": 7.368, "beta": 123.9}, "sites": [["Ag", "4b", 0, 0.2329, 0], ["Cd", "2a", 0.4971, 0, 0.4806], ["Sn", "2a", 1.0028, 0, 0.4867], ["Se", "2a", 0.6324, 0, 0.2278], ["Se", "4b", 0.1202, 0.2434, 0.7351], ["S", "2a", 0.1245, 0, 0.253]], "relaxed_in": "r²SCAN+rVV10", "starting_structure": "a calculated one from the Open Quantum Materials Database"}, "ground_state": {"method": "r²SCAN+rVV10", "program": "our DFT code", "energy_above_hull_meV_per_atom": 18, "magnetic_order": "none"}, "notes_on_the_results": {"notes": ["VASP then ran DD-RSH-CAM on three of the defect's structures and on the perfect cell, with the atoms held. Those are the states that were stable in r²SCAN or might become so, and the hybrid hasn't tested any other charge. The valence-band top is the perfect cell's highest level, moved by r²SCAN's step from its k-point to the true top, and the gap of 1.1 eV is DD-RSH-CAM's by our DFT code. These values leave out spin–orbit coupling, which narrows the ground state's gap by 0.03 eV. DD-RSH-CAM's share of exact exchange falls from 100% at short range to 11% at long range, which is the inverse of the crystal's electronic permittivity, and is half way between at 0.4 Å.", "As the Fermi level rises through the gap, the defect's charge goes from 0 to −1. (0/−1) lies 0.62 eV above the valence-band top and 0.50 eV below the conduction-band bottom. No positive state was found to be stable in the gap (though the crossing (+1/0) lies only 0.36 eV inside the valence band).", "Counting from the valence-band top, the study from r²SCAN+rVV10's energies, in HSE06's gap of 0.8 eV, has (0/−1) at 0.16 eV. That puts (0/−1) 0.66 eV below HSE06's conduction-band bottom. Not all of that study's levels are settled.", "At a charge of −1, it has 1 Sn at 2.00 Å, 2 Ag at 2.18 Å and 1 Cd at 2.19 Å, where S had 1 Sn at 2.43 Å, 2 Ag at 2.49 Å and 1 Cd at 2.56 Å. At a charge of 0, with one unpaired electron and 53% of the atoms' spin on one N, it has 1 Sn at 2.04 Å, 2 Ag at 2.17 Å and 1 Cd at 2.21 Å, where S had 1 Sn at 2.43 Å, 2 Ag at 2.49 Å and 1 Cd at 2.56 Å.", "At a charge of 0, DD-RSH-CAM leaves a force of 0.8 eV/Å, net of any in the perfect cell, on an atom, so that state might gain up to some tenths of an eV by relaxing.", "At a charge of +1 at least one starting structure didn't settle, or rearranged the whole cell, and is left out."]}, "run_times": {"this_property": ["Our DFT code, r²SCAN DFPT permittivity and Born charges with their ground state (8 atoms, 180 k-points, further k-points of its own for the field's response): 6.3 min on 4 vCPUs (Intel Xeon 6975P-C).", "Our DFT code, RPA@r²SCAN dielectric matrix at one q-point with its ground state (8 atoms, 4 k-points, 888 empty bands, 150 eV screening cutoff): 22 s on 16 vCPUs (AMD EPYC).", "Our DFT code, DD-RSH-CAM single point (8 atoms, 75 k-points): 92 s on 16 vCPUs (AMD EPYC).", "Our DFT code, DD-RSH-CAM's screened stand-in single point with band energies (8 atoms, 75 k-points, bands at 1 k-point): 2.8 min on 16 vCPUs (AMD EPYC).", "Our DFT code, r²SCAN single point, 2 runs (8 atoms): 12 s (45 k-points) and 30 s (180 k-points) on 4 vCPUs (AMD EPYC).", "Our DFT code, r²SCAN single point with band energies (8 atoms, 120 k-points, bands at 172 k-points): 19 s on 16 vCPUs (AMD EPYC).", "Our DFT code, r²SCAN single point with band energies, 2 runs (8 atoms): 17 s (100 k-points, bands at 4 k-points) and 21 s (120 k-points, bands at 5 k-points) on 4 vCPUs (AMD EPYC).", "Our DFT code, HSE06 single point with band energies, 2 runs (8 atoms, 75 k-points): 1.8 min (bands at 1 k-point) and 2.6 min (bands at 5 k-points) on 16 vCPUs.", "Our DFT code, HSE06 single point (8 atoms, 75 k-points): 2.3 min on 16 vCPUs (Intel Xeon).", "Our DFT code, r²SCAN DFPT permittivity and Born charges with their ground state (8 atoms, 45 k-points): 2.2 min on 16 vCPUs (AMD EPYC).", "Our DFT code, r²SCAN DFPT Γ-point phonons with their ground state (8 atoms, 45 k-points): 7.6 min on 16 vCPUs (AMD EPYC).", "pydefect, finite-size charge corrections, 10 runs: 2 to 3 s each on 4 vCPUs, summing to 22 s.", "Its runs, timed or not, include those on the perfect crystal, and the semilocal search for the defect's structures."]}}